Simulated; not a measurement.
{"formula": "Pd2RhO6", "space_group": "P4_2/mnm", "property": "magnetocrystalline anisotropy and orbital moments", "method": {"name": "r²SCAN with spin–orbit coupling, by second variation with a local stand-in for r²SCAN's exchange–correlation kernel in the spins' response", "program": "dft", "known_error": "On 20 ferromagnetic metals in our tests, given their measured structures and orders, it had the measured easy direction for 15 and the anisotropy constant within a factor of two for 10, but another order can reverse its sign."}, "notes": ["These values belong to the calculated collinear order, which may well not be the real one, and another order would have others.", "The finest k-mesh has 1,728 points, with 112 empty bands and a smearing of 0.1 eV.", "An element's sites are numbered as they come in the structure.", "The remaining notes are on the crystal's structure and ground state.", "Without a U, r²SCAN can turn an insulating oxide or halide with moments into a metal.", "r²SCAN can give a metal moments that are too large, or that the real one lacks, and can choose the wrong order."], "caution": "The crystal's structure or ground state is in some doubt; see the notes after the results.", "values": {"anisotropy_constant_MJ_per_m3": null}, "structure": {"cell": {"a": 4.519, "c": 9.377}, "sites": [["Pd", "4e", 0, 0, 0.333], ["Rh", "2a", 0, 0, 0], ["O", "4f", 0.3026, 0.3026, 0], ["O", "8j", 0.3087, 0.3087, 0.3349]], "relaxed_in": "r²SCAN", "starting_structure": "a calculated one from the Alexandria database"}, "ground_state": {"method": "r²SCAN", "program": "dft", "energy_above_hull_meV_per_atom": 31, "magnetic_order": "ferromagnetic", "kind_of_order_is_decided_in_this_method": false}, "notes_on_the_results": {"notes": ["None of the figures below is given as a value, since it is an oxide or a halide that comes out as a metal, which is often false and then spoils the anisotropy.", "Spin–orbit coupling is added to the collinear state by second variation. In r²SCAN the spin moments within atomic spheres are Pd 0.11, Rh 0.58, O1 0.13, O2 0.10 μB. The net spin moment gives μ₀M = 0.20 T.", "The easy axis comes out as c. Spins at right angles to it, along a, cost 0.60 meV per magnetic atom more, so K = 1.01 MJ/m³, to within about 0.05 from the k-points and their smearing.", "Orbital moments within atomic spheres, in second variation, with the spins along c and then along a, and positive where parallel to the atom's spin: Pd 0.008 and 0.015; Rh 0.051 and 0.039; O1 0.007 and 0.001; O2 0.004 and 0.002 μB.", "The remaining notes are on the crystal's structure and ground state.", "The magnetic order is undecided, since the lowest states are too close to rank with confidence.", "The ground state leaves out spin–orbit coupling, which is strong on Rh, and can change or remove the moments, and with them the order and any gap."]}, "run_times": {"this_property": ["r²SCAN single point with force-theorem magnetic anisotropy, 2 runs (18 atoms, 216 k-points, spin-polarised): 20 s and 1.8 min (1,728-point k-mesh for the non-self-consistent bands) on 16 vCPUs (AMD EPYC).", "pymatgen, Ewald sums of magnetic dipoles: 1 s on 4 vCPUs (AMD EPYC).", "Together these used 34 vCPU-minutes."]}}